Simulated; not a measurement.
{"formula": "W2MoTe4Se2", "space_group": "P3m1", "property": "effective masses", "method": {"name": "r²SCAN+rVV10 without spin–orbit coupling or phonons, as the bare bands' conductivity masses, averaged over each edge's carriers at 300 K", "program": "The DFT code and BoltzTraP2 26.3.1"}, "notes": ["A carrier's mass is the harmonic mean over directions.", "The distance to the next band is the least at one k-point, among the states within 0.1 eV of the edge.", "Spin–orbit coupling on its heavy atoms can change the masses markedly.", "Values are capped at 50 mₑ. A heavier mass is only rough, and the interpolation's noise can make it far too light.", "The remaining notes are on the crystal's structure and ground state.", "The ground state's two gaps alone don't show whether spin–orbit coupling has inverted the bands.", "With spin–orbit coupling a gap in r²SCAN+rVV10 is usually too narrow, unless the bands are inverted, so it needn't be nearer the real one than the gap without."], "caution": "Some of these results are doubtful; see the notes after them.", "values": {"electron_mass_mₑ": 0.46, "electron_masses_by_direction_mₑ": {"in the ab plane": 0.31, "along c": "over 50"}, "electron_density_of_states_mass_mₑ": 1.1, "effective_density_of_conduction_states_at_300_K_per_cm3": 3e+19, "conduction_bottom_at": "H", "distance_to_the_next_conduction_band_eV": 0.7, "hole_mass_mₑ": 0.83, "hole_masses_by_direction_mₑ": {"in the ab plane": 0.56, "along c": "over 50"}, "hole_density_of_states_mass_mₑ": 1.5, "effective_density_of_valence_states_at_300_K_per_cm3": 4.7e+19, "valence_top_at": "H", "distance_to_the_next_valence_band_eV": 0.16}, "structure": {"cell": {"a": 3.451, "c": 21.482}, "sites": [["W", "1a", 0, 0, 0], ["W", "1a", 0, 0, 0.3481], ["Mo", "1b", "1/3", "2/3", 0.6654], ["Te", "1a", 0, 0, 0.5803], ["Te", "1a", 0, 0, 0.7505], ["Te", "1b", "1/3", "2/3", 0.0854], ["Te", "1b", "1/3", "2/3", 0.9146], ["Se", "1b", "1/3", "2/3", 0.2729], ["Se", "1b", "1/3", "2/3", 0.4233]], "relaxed_in": "r²SCAN+rVV10", "starting_structure": "a calculated one from the Alexandria database"}, "ground_state": {"method": "r²SCAN+rVV10", "program": "dft", "energy_above_hull_meV_per_atom": 52, "magnetic_order": "none"}, "notes_on_the_results": {"notes": ["Electrons, whose edge lies at H: 0.31 mₑ in the ab plane and over 96000 along c, with a harmonic mean of 0.46. Their density-of-states mass, with all bands and valleys, is 1.12 mₑ. At the edge's own wavevector, the next band lies 0.78 eV higher. Among the states within 0.1 eV of the edge, that vertical distance falls to about 0.70 eV.", "Holes, whose edge lies at H: 0.56 mₑ in the ab plane and 160 along c, with a harmonic mean of 0.83. Their density-of-states mass, with all bands and valleys, is 1.52 mₑ. At the edge's own wavevector, the next band lies 0.20 eV lower. Among the states within 0.1 eV of the edge, that vertical distance falls to about 0.16 eV.", "The remaining notes are on the crystal's structure and ground state.", "In r²SCAN+rVV10, a gap as narrow as this crystal's is often half the real one, or less."], "on_the_method": {"known_error": "Spin–orbit coupling takes much of this crystal's gap, so these masses can be far off, which our tests don't cover."}}, "run_times": {"this_property": ["r²SCAN+rVV10 single point with band energies, 3 runs (9 atoms, 144 k-points): from 15 s (bands at 1 k-point) to 20 s (bands at 38 k-points) on 4 vCPUs (AMD EPYC), summing to 51 s.", "r²SCAN+rVV10 single point with band energies, 4 runs (9 atoms, 144 k-points): from 11 s (bands at 66 k-points) to 27 s (bands at 320 k-points) on 16 vCPUs (AMD EPYC), summing to 79 s.", "BoltzTraP2, band interpolation and Boltzmann transport (9 atoms, 3 bands, 176 irreducible k-points): 13 s on 4 vCPUs (Intel Xeon).", "Together these used 25 vCPU-minutes."]}}